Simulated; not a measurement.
{"formula": "KZrVO5", "space_group": "C2/c", "property": "band gap", "method": {"name": "HSE06, without phonons or spin–orbit coupling, but for the values that name the coupling", "program": "dft", "known_error": "In our tests on 25 oxides of early transition metals to which it gave 2 to 4 eV, HSE06 missed the measured gap, mostly an edge of absorption, by 0.4 eV on average, and was usually too wide."}, "notes": ["Coordinates of k are in the reciprocal axes of the conventional cell."], "structure": {"cell": {"a": 7.23, "b": 9.51, "c": 7.654, "beta": 114.67}, "sites": [["K", "4e", 0, 0.3297, 0.25], ["Zr", "4a", 0, 0, 0], ["V", "4e", 0, 0.6851, 0.25], ["O", "4e", 0, 0.062, 0.25], ["O", "8f", 0.0859, 0.2089, 0.6172], ["O", "8f", 0.1905, 0.4228, 0.8975]], "relaxed_in": "r²SCAN", "starting_structure": "a calculated one from the Alexandria database"}, "values": {"band_gap_eV": 4.0, "gap_type": "direct", "valence_top_at": "zone-boundary point k = (0, 1, 0)", "conduction_bottom_at": "zone-boundary point k = (0, 1, 0)", "least_direct_gap_eV": 4.0, "band_gap_with_spin_orbit_eV": 4.0}, "ground_state": {"method": "r²SCAN", "program": "dft", "energy_above_hull_meV_per_atom": 28, "band_gap_eV": 2.81, "magnetic_order": "none"}, "notes_on_the_results": {"notes": ["Spin–orbit coupling doesn't change the gap in r²SCAN on this structure, and so is taken not to change HSE06's."]}, "run_times": {"this_property": ["HSE06 single point with band energies (16 atoms, 45 k-points, bands at 6 k-points): 22 s on 16 vCPUs (Intel Xeon).", "r²SCAN+SOC single point with band energies (16 atoms, 45 k-points, with a search for the band edges over many further k-points): 20 s on 16 vCPUs (Intel Xeon).", "Together these used 11 vCPU-minutes.", "Of these, the runs added for a study of the band edges with spin–orbit coupling (methods run: r²SCAN+SOC) used 5.3 vCPU-minutes.", "A calculation may also rest on runs that weren't added for it."]}}